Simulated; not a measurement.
{"formula": "MnPS3", "space_group": "C2/m", "property": "relaxed structure and ground state", "method": {"name": "vdW-DF2", "program": "VASP 6.6.1", "in_general": "The crystal is relaxed with density functional theory in VASP, a plane-wave PAW code, using vdW-DF2, a nonlocal van der Waals functional, with spin. DFT starts from a learned potential's guess (PET-MAD or PET-OMat) where that lies near the starting structure, and from the starting structure too where the guess goes far. A few collinear magnetic orders are tried wherever a moment survives, and the relaxation keeps the starting symmetry unless such an order lowers it. All this is at 0 K, for perfectly ordered crystals, without zero-point energy, spin–orbit coupling or a Hubbard U. VASP gives the energies, forces and stresses, and our own optimiser moves the atoms and the cell, with the stress corrected for the finite cutoff.", "caveats": ["This functional's exchange is a GGA's, which makes a magnetic insulator's gap far too narrow, or closes it. In our test rev-vdW-DF2 gave NiCl₂ 1.0 eV, where HSE06 gave 4.2."]}, "notes": ["This functional's exchange is a GGA's, which makes a magnetic insulator's gap far too narrow, or closes it. In our test rev-vdW-DF2 gave NiCl₂ 1.0 eV, where HSE06 gave 4.2."], "values": {"volume_Å3_per_atom": 22.49, "density_g_per_cm3": 2.69, "formation_energy_eV_per_atom": -0.446, "band_gap_eV": 1.26, "least_direct_gap_eV": 1.32, "magnetic_order": "antiferromagnetic", "net_spin_moment_μB_per_formula_unit": 0.0, "largest_atomic_spin_moment_μB": 4.25}, "structure": {"cell": {"a": 6.226, "b": 10.786, "c": 7.009, "beta": 107.13}, "sites": [["Mn", "4g", 0, 0.1675, 0], ["P", "4i", 0.444, 0, 0.8312], ["S", "4i", 0.257, 0, 0.2443], ["S", "8j", 0.243, 0.3384, 0.2469]], "relaxed_in": "vdW-DF2", "starting_structure": "a calculated one from the Materials Project", "before_relaxation": {"space_group": "C2/m", "cell": {"a": 6.076, "b": 10.515, "c": 7.053, "beta": 106.48}, "sites": [["Mn", "4g", 0, 0.1668, 0], ["P", "4i", 0.4462, 0, 0.8378], ["S", "4i", 0.2564, 0, 0.2391], ["S", "8j", 0.2405, 0.3387, 0.2391]]}}, "notes_on_the_results": {"notes": ["Relaxed MnPS₃: space group C2/m, 10 atoms in the primitive cell, 22.49 Å³ per atom, 2.69 g/cm³", "Neighbours: Mn has 6 S (4 at 2.67 and 2 at 2.68 Å) [MnS₆ octahedron, angles 86 to 96°]. P has 3 S at 2.08 Å and 1 P at 2.26 Å. S1 has 1 P at 2.08 Å and 2 Mn at 2.67 Å. S2 has 1 P at 2.08 Å and 2 Mn at 2.67 and 2.68 Å. The shortest Mn–Mn distance is 3.59 Å.", "The strongest bonds, judged by their lengths, form layers, and the shortest contact between those is P–S at 3.93 Å.", "Formation energy: −0.446 eV per atom, from antiferromagnetic γ-Mn (space group I4/mmm, not its usual form), black P (space group Cmce; measured enthalpies usually start from red P or else from white P, which lies higher) and orthorhombic S₈ (space group Fddd).", "Magnetism: antiferromagnetic, with no net moment. Spins are opposed in all of the Mn–Mn pairs at 3.59 Å and in all at 3.61 Å. The spins form alternating (010) layers, 1.8 to 3.6 Å apart. The moments within atomic spheres, whose radii are about 0.4 of each atom's shortest bond and so grow with it, are Mn ±4.25 μB.", "This is the lowest state found from 12 collinear starts. On the structure relaxed from parallel spins, rougher runs with fewer k-points give the states these energies in meV per Mn, by the share of Mn–Mn pairs that are opposed: this order (all at 3.60 Å, all at 3.62 Å and half at 7.02 Å), −76; half at 3.60 Å, none at 3.62 Å and 3/4 at 7.02 Å, −48; none at 3.60 Å, all at 3.62 Å and none at 7.02 Å, −47; half at 3.60 Å, none at 3.62 Å and 1/4 at 7.02 Å, −47; parallel, 0. With each relaxed and with the full k-points, this state lies 76 meV per Mn below parallel spins. The list leaves out further states, from −46 up.", "Band gap (vdW-DF2): 1.26 eV, indirect, from a point near k = (0.51, 0, −0.62) to a point near k = (0.65, 0, −0.39). At their nearest, the two edges' k-points lie 0.30 Å⁻¹ apart. The least direct gap is 1.32 eV, at a point near k = (0.39, 1, −0.34). Here k is in the reciprocal axes of the conventional cell."]}, "run_times": {"this_calculation": ["VASP, vdW-DF2 single point, 6 runs (10 atoms, spin-polarised): from 44 s (36 k-points, light settings) to 3.1 min (128 k-points) on 16 vCPUs (AMD EPYC), summing to 9.0 min.", "VASP, vdW-DF2 single point, 10 runs (20 atoms, spin-polarised, light settings): from 76 s (20 k-points) to 3.2 min (18 k-points) on 32 vCPUs, summing to 24 min.", "The learned potential PET-OMat, finite-difference Hessian to precondition DFT's relaxation, 5 runs (10 atoms): 11 to 14 s each on 4 vCPUs (AMD EPYC), summing to 59 s.", "VASP, vdW-DF2 relaxation, 5 runs (10 atoms, spin-polarised): from 2.9 min (3×3×3 k-mesh, 4 steps) to 12 min (100 k-points, 3 steps) on 16 vCPUs, summing to 35 min.", "VASP, vdW-DF2 single point with band energies (10 atoms, 100 k-points, bands at 159 k-points, spin-polarised): 4.5 min on 16 vCPUs (AMD EPYC).", "Together these used 25 vCPU-hours."]}}